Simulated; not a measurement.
{"formula": "SbF5", "space_group": "C2/c", "property": "Seebeck coefficient against doping and temperature", "of": {"carriers": "holes"}, "method": {"name": "Boltzmann equation at a constant relaxation time, on r²SCAN's bands with spin–orbit coupling and without rVV10", "program": "The DFT code and BoltzTraP2 26.3.1", "known_error": "In our only tests with gaps over 1 eV in r²SCAN, on three oxides and TiCoSb, whose gaps reach 2.2 eV, it fell short of all 14 measured coefficients, typically by a third."}, "notes": ["BoltzTraP2 interpolated the bands from 119 k-points that symmetry leaves distinct, and misses further points near the edges by about 1 meV.", "Each mass is that of one parabolic band with as many holes and the same conductivity or Seebeck coefficient.", "The values without an axis are for grains of all orientations side by side. In so low a symmetry the axes are the conductivity's principal ones, which are found anew at each doping and temperature.", "While one sign of carrier conducts, the coefficient depends on how the relaxation time changes with energy, and not on its length. The second set of values has scattering in proportion to the density of states, which in doped crystals missed measurements by more, nearly always falling short, and sometimes had the wrong sign.", "Doping only moves the Fermi level in the static crystal's bands, which is crude at 10²¹ per cm³. Phonon drag and polarons are left out, and whether the crystal can be so doped or so heated isn't calculated.", "The remaining notes are on the crystal's structure and ground state.", "The gap of a halide in r²SCAN+rVV10 is typically 25 to 35% too narrow, by our tests."], "caution": "Some of these results are doubtful; see the notes after them.", "values": {"net_doping_per_cm3": [1e+18, 1e+19, 1e+20, 1e+21], "seebeck_coefficient_microvolt_per_K": {"300 K": [828, 630, 432, 232], "600 K": [863, 665, 466, 266], "900 K": [878, 680, 481, 281]}, "seebeck_coefficient_with_scattering_by_density_of_states_microvolt_per_K": {"300 K": [820, 622, 424, 231], "600 K": [868, 669, 471, 271], "900 K": [884, 686, 487, 288]}, "seebeck_coefficient_by_axis_microvolt_per_K": {"best conducting": {"300 K": [816, 618, 420, 220], "600 K": [873, 675, 476, 276], "900 K": [884, 686, 487, 287]}, "second": {"300 K": [842, 643, 445, 247], "600 K": [854, 656, 458, 258], "900 K": [873, 674, 476, 276]}, "third": {"300 K": [828, 629, 430, 229], "600 K": [856, 658, 460, 259], "900 K": [872, 674, 476, 276]}}, "conductivity_over_relaxation_time_1e18_per_ohm_m_s": {"300 K": [0.0017, 0.017, 0.17, 1.6], "600 K": [0.0012, 0.012, 0.12, 1.2], "900 K": [0.00094, 0.0094, 0.093, 0.91]}, "conductivity_over_relaxation_time_by_axis_1e18_per_ohm_m_s": {"best conducting": {"300 K": [0.002, 0.02, 0.2, 1.9], "600 K": [0.0016, 0.016, 0.15, 1.5], "900 K": [0.0013, 0.013, 0.12, 1.2]}, "second": {"300 K": [0.0019, 0.019, 0.19, 1.9], "600 K": [0.0014, 0.014, 0.14, 1.3], "900 K": [0.001, 0.01, 0.1, 0.98]}, "third": {"300 K": [0.001, 0.01, 0.1, 0.98], "600 K": [0.00071, 0.0071, 0.071, 0.69], "900 K": [0.00054, 0.0054, 0.054, 0.52]}}, "fermi_level_below_the_valence_band_top_eV": {"300 K": [-0.2, -0.14, -0.08, -0.02], "600 K": [-0.44, -0.32, -0.2, -0.08], "900 K": [-0.69, -0.51, -0.34, -0.15]}, "conductivity_mass_in_electron_masses": {"300 K": [17, 17, 17, 18], "600 K": [23, 23, 23, 24], "900 K": [30, 30, 30, 31]}, "seebeck_mass_in_electron_masses": {"300 K": [13, 13, 13, 13], "600 K": [8.7, 8.7, 8.7, 8.3], "900 K": [6.5, 6.5, 6.5, 6.3]}, "highest_power_factor_over_relaxation_time_1e10_W_per_m_K2_s": {"300 K": 8.6, "600 K": 8.2, "900 K": 7.1}, "doping_at_that_power_factor_per_cm3": {"300 K": 1e+21, "600 K": 1e+21, "900 K": 1e+21}, "seebeck_coefficient_at_that_power_factor_microvolt_per_K": {"300 K": 232, "600 K": 266, "900 K": 281}, "gap_of_these_bands_eV": 4.82}, "structure": {"cell": {"a": 9.496, "b": 4.891, "c": 7.557, "beta": 113.87}, "sites": [["Sb", "4a", 0, 0, 0], ["F", "4e", 0, 0.1543, 0.25], ["F", "8f", 0.0925, 0.314, 0.959], ["F", "8f", 0.1924, 0.1523, 0.6382]], "relaxed_in": "r²SCAN+rVV10", "starting_structure": "a calculated one from the Alexandria database"}, "ground_state": {"method": "r²SCAN+rVV10", "program": "dft", "energy_above_hull_meV_per_atom": 0, "magnetic_order": "none"}, "notes_on_the_results": {"notes": ["The holes are so heavy that they may hop rather than move in bands, which the calculation assumes.", "The bands have a gap of 4.82 eV, against a gap of 4.81 eV without spin–orbit coupling.", "Within 0.3 eV of their top, the valence bands have maxima at the zone-boundary point k = (0.5, 0.5, 0) (2 valleys) and at a point near k = (0, 0.46, 0.5) (2 valleys, 0.08 eV lower). Here k is in the reciprocal axes of the conventional cell. Valleys with a barrier of under 15 meV between them count as one.", "The highest power factor is sought among the dopings of 10¹⁷ to 10²¹ per cm³ that give the coefficient the carriers' own sign, and leave the Fermi level within 0.5 eV of the gap. At 300, 600 and 900 K it is still rising at one of those limits.", "The remaining notes are on the crystal's structure and ground state.", "The crystal's relaxation moved far from the starting structure."]}, "run_times": {"this_property": ["r²SCAN single point, 2 runs (12 atoms): 6 s (60 k-points) and 12 s (240 k-points) on 4 vCPUs (AMD EPYC).", "r²SCAN single point with band energies (12 atoms, 60 k-points, bands at 134 k-points): 7 s on 16 vCPUs (AMD EPYC).", "r²SCAN single point with band energies (12 atoms, 60 k-points, bands at 30 k-points): 8 s on 4 vCPUs (AMD EPYC).", "r²SCAN+SOC single point with band energies, 2 runs (12 atoms, 60 k-points): 11 s (bands at 73 k-points) and 16 s (bands at 86 k-points) on 16 vCPUs (AMD EPYC).", "BoltzTraP2, band interpolation and Boltzmann transport (12 atoms, 16 bands, 119 irreducible k-points): 8 s on 4 vCPUs (AMD EPYC).", "BoltzTraP2, band interpolation and search for valleys (12 atoms, 16 bands, 119 irreducible k-points): 3 s on 4 vCPUs (AMD EPYC).", "Together these used 12 vCPU-minutes."]}}